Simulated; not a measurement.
{"formula": "Ba2LaTi3O9", "space_group": "Cmmm", "property": "magnetic moments under pressure", "method": {"name": "r²SCAN+U (U = 1.4 eV on Ti), from cells of slightly less and more volume with the shape and atoms relaxed, at 0 K", "program": "dft", "known_error": "In our tests of r²SCAN on three strongly magnetic metals, the net moment's fall with pressure was within 12% of the measured one in two of them, but three times too small in YFe₂, and in 29 crystals whose d ln m/d ln V was 1 or more, another meta-GGA found no magnetic order in half, and typically differed by a factor of two in the rest."}, "notes": ["The remaining notes are on the crystal's structure and ground state.", "r²SCAN+U can choose the wrong magnetic order, or give one to a crystal that really has none."], "caution": "The crystal's structure or ground state is in some doubt; see the notes after the results.", "values": {"log_moment_slope_with_log_volume": 0.61, "hydrostatic_bulk_modulus_GPa": 185}, "structure": {"cell": {"a": 5.636, "b": 16.887, "c": 3.971}, "sites": [["Ba", "4i", 0, 0.3325, 0], ["La", "2a", 0, 0, 0], ["Ti", "2c", 0.5, 0, 0.5], ["Ti", "4j", 0, 0.1663, 0.5], ["O", "2b", 0.5, 0, 0], ["O", "4f", 0.25, 0.25, 0.5], ["O", "4i", 0, 0.1593, 0], ["O", "8q", 0.2409, 0.0789, 0.5]], "relaxed_in": "r²SCAN+U (U = 1.4 eV on Ti)", "starting_structure": "a guess, made by putting other elements into another crystal's structure, and relaxing or resizing it with learned potentials"}, "ground_state": {"method": "r²SCAN+U", "program": "dft", "energy_above_hull_meV_per_atom": 0, "magnetic_order": "ferromagnetic"}, "notes_on_the_results": {"notes": ["With 2% less and more volume (steps of 0.02 in ln V), and the shape and atoms relaxed, in the same magnetic order, the pressure changes by +3.87 and −3.55 GPa, which is a bulk modulus of 185 GPa. Each 1% of volume changes a by 0.33%, b by 0.34% and c by 0.33%.", "The integral of the spin density's size, which is 0.09 μB per atom, changes by −1.20% when squeezed and by +1.23% when stretched, so d ln m/d ln V is 0.61. The net moment doesn't change.", "The remaining notes are on the crystal's structure and ground state.", "The ground state's Fermi level lies about 0.6 eV above a gap of about 2.5 eV, with 1 electron between them for every 15 atoms.", "The crystal comes out as a metal with its U, which suits insulators: a U favours moments, and an order of charges or orbitals that would open a gap can be missed."]}, "run_times": {"this_property": ["r²SCAN+U relaxation in a fixed cell, 6 runs (15 atoms, 486 k-points, spin-polarised): from 29 s (4 steps) to 79 s (5 steps) on 16 vCPUs, summing to 5.9 min."]}}